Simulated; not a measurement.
{"formula": "BeCN2", "space_group": "I-4m2", "property": "point defect", "of": {"defect": "interstitial Li"}, "method": {"name": "r²SCAN supercell at one k-point, searched from several starting structures in PBEsol, corrected for its size, and set against HSE06's band edges", "program": "VASP 6.6.1, with our DFT code for the band edges and the permittivity, and pydefect 0.10.1 for the correction"}, "notes": ["Charges from +1 to −3 were calculated, in a supercell of 80 atoms whose images lie 9.5 Å apart. There, at one mean-value k-point, away from Γ, VASP relaxed eleven defect structures with PBEsol, and then, with r²SCAN, the best at each charge that the defect held. A relaxation stops, often at its first step in the second functional, once it is predicted to gain under 4 meV more in the first or 8 meV in the second, and that gain is counted. One that runs out of steps may have up to 50 meV left. The size correction (after Kumagai and Oba) uses a static permittivity of 4.4 to 10.4 by axis.", "Only its likeliest places were calculated, so a lower one may have been missed. Only the nearest neighbours are listed, so longer bonds may be left out. HSE06 often makes so wide a gap too narrow, by a few tenths of an eV or, in the widest, by over 2 eV, so levels may lie further from one edge or both than is given, and one just inside the true gap may be missed. The edges' error also passes into the formation energies of charged states, and of those with a shallow or localised carrier.", "The remaining notes are on the crystal's structure and ground state.", "The gap in r²SCAN is typically 20 to 30% too narrow, by our tests."], "caution": "Some of these results are doubtful; see the notes after them.", "structure": {"cell": {"a": 2.97, "c": 8.571}, "sites": [["Be", "2a", 0, 0, 0], ["C", "2c", 0, 0.5, 0.25], ["N", "4f", 0, 0.5, 0.1076]], "relaxed_in": "r²SCAN", "starting_structure": "a calculated one from the Alexandria database"}, "values": {"host_band_gap_eV": 5.01, "stable_charges": [1, 0], "further_charges_may_be_stable": true, "transition_levels": [{"charges": "+1/0", "above_valence_band_eV": 3.09, "below_conduction_band_eV": 1.92, "kind": "electron localised at the defect"}], "formation_energy_with_fermi_level_at_valence_band_top_eV": {"+1": -0.31, "0": 2.78}, "formation_energy_with_fermi_level_in_mid_gap_eV": 2.2, "growth_for_these_energies": {"chemical_potentials_from_elements_at_0_K_eV": {"Li": -1.82}, "in_equilibrium_with": ["elemental C", "solid Be₃N₂ from the Materials Project", "solid Li₂CN₂ from the Materials Project"]}, "unpaired_electrons": {"+1": 0, "0": 1}, "capture_of_a_carrier": {"charge_before": 0, "captures": "hole", "zero_phonon_line_eV": 3.09, "relaxation_energy_eV": 2.12, "mean_phonon_energy_meV": 100, "huang_rhys_factor": 21.1, "classical_barrier_to_nonradiative_capture_eV": 0.11, "emission_peak_if_radiative_eV": null, "emission_width_at_300_K_eV": null}}, "ground_state": {"method": "r²SCAN", "program": "our DFT code", "energy_above_hull_meV_per_atom": 57, "magnetic_order": "none"}, "notes_on_the_results": {"notes": ["Aligned by the mean electrostatic potential, HSE06's valence-band top lies 0.53 eV below r²SCAN's, and its conduction-band bottom 0.35 eV above r²SCAN's, whose gap is 4.12 eV with the supercell's settings. Unless it is said below, a deep level stays put while those edges move, so its depth changes by that edge's shift.", "At the level (+1/0) the electron is localised on and around one C (one with 2 N neighbours). Its energy is taken from the orbital that it fills, in the distorted cell with that orbital empty, since r²SCAN would spread it out, and moves with the conduction-band bottom from r²SCAN to HSE06.", "At a charge of +1, it has 4 N at 1.82 Å. At a charge of −1, it has 5 N at 2.02 to 2.09 Å, 2 Be at 2.03 Å and 4 C at 2.09 to 2.36 Å. At a charge of −3, it has 5 N at 1.79 to 2.12 Å and 2 Be at 2.08 Å, and 2 Be atoms have moved 0.7 to 0.8 Å away from it. At a charge of 0 the defect has the localised electron. 33% of its orbital is on one C, with 44% in all on two N nearby. The C's 2 bonds to N, of 1.23 Å, lengthen by between 0.05 and 0.09 Å. The angle between those two bonds closes from 179° to 142°.", "By these energies the crystal can't form from N₂ at 1000 K and 1 bar (−1.03 eV for N), so the growth that needs the least of that gas is taken, whether or not it is the best. From its element at 0 K, whatever else that would form, it costs 1.82 eV less.", "At a charge of 0 the defect can capture a hole from the valence-band top, which frees 3.09 eV. The atoms then move, by 2.1 amu^½ Å in mass-weighted distance, and give 2.12 eV to phonons, so the emission peaks at 0.97 eV. Of that relaxation, 0.27 eV is the correction for the cell's size, mostly for the ions' polarisation beyond it. The motion and its forces are only those within the cell. By the forces that set off that motion, the phonons' mean energy is 100 meV, and so the Huang–Rhys factor is 21. That makes the band 1.09 eV wide at half its height in the cold, and 1.11 eV at 300 K. The two states' parabolas cross 0.11 eV up, which is the classical barrier to capture without light. Any error in HSE06's gap passes into these energies. Stiff modes rule the phonons' mean energy, so the Huang–Rhys factor is a lower bound. By these energies so much of what the capture frees goes to phonons that it would hardly give light, so its peak and width are only for information. In our tests in GaN, this method's emission peaks were 0.15 to 0.9 eV too low.", "At a charge of −1 or −3 the defect has more electrons than its kind usually holds. The extra electrons may be trapped on the host's atoms beside it, and no run shows whether they would be lower if trapped far away.", "A charge more negative than 0 would be unusual for this defect, and isn't counted. By this method an electron also traps itself in the perfect crystal, by perhaps 0.74 eV, so no more than the rest of its depth binds it to the defect. Whether a charge more negative than 0 is stable isn't known, since that turns on an energy that this method can't give.", "These numbers aren't settled, and are only for information. With the Fermi level at the valence-band top, the formation energy came out at 6.47 eV at a charge of −1, 11.14 eV at −2 and 14.80 eV at −3. Counted from the valence-band top, the runs put the level (0/−1) at 3.69 eV and the level (−1/−3) at 4.16 eV.", "With the Fermi level less than 0.31 eV above the valence-band top its energy is below zero, so it would form until it had pushed the Fermi level back.", "The remaining notes are on the crystal's structure and ground state.", "The crystal lies 57 meV per atom above another structure of this formula, one from our own calculations in space group Cmc2_1."], "on_the_method": {"known_error": "This sort of defect wasn't checked systematically, but donors' levels deeper than 0.1 eV were 0.4 eV from measured ones on average, and anion vacancies' 0.6 eV; formation energies were 0.5 eV off for Schottky and Frenkel pairs, nearly all in halides, and a like calculation of neutral oxygen vacancies was 0.8 eV off."}}, "run_times": {"this_property": ["Our DFT code, r²SCAN single point (4 atoms, 243 k-points): 4 s on 4 vCPUs (AMD EPYC).", "Our DFT code, HSE06 single point with band energies (4 atoms, 147 k-points, bands at 4 k-points): 41 s on 16 vCPUs (AMD EPYC).", "Our DFT code, r²SCAN single point with band energies (4 atoms, 512 k-points, bands at 4 k-points): 4 s on 4 vCPUs (AMD EPYC).", "Our DFT code, r²SCAN DFPT Γ-point phonons, permittivity and Born charges with their ground state (4 atoms, 243 k-points, further k-points of its own for the field's response): 11 s on 4 vCPUs (AMD EPYC).", "pydefect, finite-size charge corrections, 16 runs: 2 to 7 s each on 4 vCPUs, summing to 82 s.", "Its runs, timed or not, include those on the perfect crystal, and any on an element, but not those behind its hull of competing phases."]}}